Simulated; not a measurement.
{"material": "amorphous Y₂O₃", "defect": "C in place of O", "method": "These results are calculated by density functional theory, in the hybrid HSE06 unless a key names another functional. The film is modelled by 6 periodic cells, with no surface, which were chosen from 12 for a low energy and a wide gap. First the learned potential PET-MAD-S 1.6 quenched them from the melt at about 600 K/ps, with springs to keep hot anions from pairing. r²SCAN then aged each by keeping whichever of over 100 local disturbances lowered it, and r²SCAN+rVV10 relaxed it to zero stress. Plain r²SCAN then relaxed its atoms once more. Each site is a random O atom of a cell. The film only relaxes about the defect, and isn't melted or annealed with it, so an impurity that was there during growth may be bonded otherwise. Our plane-wave PAW DFT code relaxed each charge at fixed volume and spin, first in r²SCAN (500 eV) from distorted starts and from the neighbouring charges' structures, and then in HSE06 (450 eV) from the best of those, at the k-point (¼, ¼, ¼), with Γ too for the band edges. Spin–orbit coupling and zero-point motion are left out. Charged cells have Kumagai and Oba's correction, and vertical levels that of Gake et al., both in our own code, with the film's dielectric constants from perturbation theory in r²SCAN, at Γ in one to three of its cells.", "known_error": "In our tests, mostly on vacancies, H and main-group guests in oxides and nitrides, a site's thermodynamic level in HSE06 moved by 0.05 eV in VASP at the same structures (root mean square), by 0.2 in a cell four times as large, and by 0.2 with 60% more starts, which moved a mean of six sites by 0.1. Most hardly moved, and a few by 1 eV or more. Those starts moved HSE06's vertical levels by 0.4 eV, and formation energies in both HSE06 and r²SCAN by 0.2, apart from two sites in Si₃N₄. Where we compared them, HSE06's gaps of such cells lay from about 1.5 eV under measured ones (SiO₂ and AlN) to about 1 over (Nb₂O₅), so whether a level near an edge is in a real film's gap isn't settled.", "check_against_measurements": "In HSE06, eleven vertical levels in amorphous oxides were 0.9 eV from measured absorption, photoemission and detrapping energies (root mean square), which misses our bar of 0.6, though an absorption also has the attraction that these leave out. The error in a change was 1.2 eV, against 2.1 for predicting none. HSE06's thermodynamic levels in two silicate glasses failed against redox potentials in melts: under 80% of pairs were in order, and changes were worse than predicting none. A melt compensates each charge and these cells don't, and the errors follow the defect's charge, by about 1 eV for each unit.", "definitions": "A level is the Fermi level at which two relaxed charges are equal in energy, whatever barrier lies between them. A vertical level keeps the atoms of its first charge, and has no attraction between electron and hole. Each method's edges are its own highest filled and lowest empty levels of the same cell with nothing added. They can be tail states, and they and the film's own traps can lie on the miscoordinated atoms that a fast quench leaves. U is the level at which a charge gains an electron less that at which it loses one. It is given only at sites where every carrier is on or beside the defect, so its mean needn't be the difference of the mean levels. A carrier counts as spread if under about half of it lies in a sphere of 15 atoms' volume. So small a cell can't hold a shallow, hydrogen-like state. A state with no unpaired electron is spin-restricted. Each method has its own state of each charge, which is the lowest that it found, except that one with a spread carrier has to be 0.7 eV lower to count, and one with a carrier trapped elsewhere 0.5 eV. Charges that weren't tried can be lower, as the film itself can trap further carriers. A bond is any contact within 0.45 Å of the covalent radii's sum that no third atom bridges at over 80°. Formation energies have the Fermi level at the method's own valence edge, and exchange atoms with graphite and O₂ molecules. They leave out what the glass itself gained, where undoing the defect shows a gain. An atom's spin or share is that in its Voronoi cell.", "charges_tried": ["+2", "+1", "0", "−1", "−2"], "site": "6 of 6", "place_angstrom": [6.85, 6.02, 11.0], "bonds_of_the_O_that_was_there_in_r2scan": "Y at 2.12, Y at 2.25, Y at 2.29, Y at 2.34 Å", "the_host_cells_atoms_by_number_of_bonds_in_r2scan": {"O": {"3": 6, "4": 49, "5": 8}, "Y": {"5": 8, "6": 24, "7": 10}}, "structure_before_relaxing_made_from_the_r2scan_host": {"lattice_angstrom": [[11.605, -0.215, 0.183], [-0.215, 11.305, 0.391], [0.176, 0.379, 11.772]], "positions_angstrom": {"O1": [-0.41, 0.93, 12.12], "O2": [6.47, 3.55, 2.12], "O3": [4.42, 1.13, 8.62], "O4": [11.68, 0.71, 3.46], "O5": [8.88, 2.9, -0.3], "O6": [1.23, 11.81, 10.19], "O7": [3.0, 3.74, 3.3], "O8": [2.15, 9.4, 5.01], "O9": [9.16, 2.16, 5.66], "O10": [8.47, 10.74, 4.76], "O11": [7.64, 7.24, 1.96], "O12": [4.98, 7.55, 0.39], "O13": [8.04, 4.28, 8.83], "O14": [4.86, 3.92, 7.53], "O15": [8.66, 6.51, 5.47], "O16": [3.49, 5.86, 12.77], "O17": [0.85, 2.41, 6.83], "O18": [4.83, 4.09, 11.11], "O19": [11.3, 9.47, 8.98], "O20": [5.01, 6.1, 3.46], "O21": [5.11, 1.3, 1.24], "O22": [7.23, 9.46, 10.69], "O23": [4.6, -0.33, 10.94], "O24": [2.34, 4.78, 6.67], "O25": [6.36, 1.34, 4.34], "O26": [8.98, 1.95, 2.37], "O27": [11.36, -3.45, 5.2], "O28": [9.47, 0.13, 8.79], "O29": [1.27, 5.85, 9.19], "O30": [10.18, 9.02, 3.08], "O31": [7.47, 10.83, 1.96], "O32": [4.38, 6.94, 6.11], "O33": [2.37, 1.24, 0.44], "O34": [9.74, 6.92, 9.36], "O35": [5.02, 9.41, 8.68], "O36": [10.98, -0.19, 6.25], "O37": [11.0, 2.53, 9.35], "O38": [3.23, 0.76, 3.18], "O39": [2.44, 7.26, 3.02], "O40": [6.64, 6.77, 8.23], "O41": [6.85, 1.7, 10.5], "O42": [1.17, 6.44, 0.11], "O43": [11.4, 6.46, 3.01], "O44": [8.24, 9.14, 7.31], "O45": [4.02, 2.17, 5.59], "O46": [4.13, 6.34, 9.62], "O47": [10.5, 8.8, 11.59], "O48": [11.62, 3.65, 3.72], "O49": [10.12, 5.8, 12.34], "O50": [1.66, 9.56, 1.69], "O51": [8.98, 4.79, 3.36], "O52": [2.45, 3.23, 9.67], "O53": [2.2, -0.04, 7.03], "O54": [4.93, 9.97, 5.59], "O55": [4.92, 9.47, 2.63], "O56": [7.24, 1.13, 7.72], "O57": [1.97, 8.42, 8.15], "O58": [10.48, 4.89, 6.88], "O59": [6.31, 4.12, 5.04], "O60": [6.84, 8.33, 4.67], "O61": [0.95, 3.95, 12.55], "O62": [1.82, 8.77, -0.97], "Y63": [6.01, 2.39, 6.48], "Y64": [12.11, 10.28, 11.99], "Y65": [0.63, 9.45, 6.77], "Y66": [9.24, 9.2, 9.6], "Y67": [9.89, -0.1, 2.38], "Y68": [11.25, 1.9, 5.21], "Y69": [2.97, 6.59, 7.81], "Y70": [7.95, 2.93, 3.99], "Y71": [4.27, 2.02, 10.8], "Y72": [4.12, 8.07, 4.18], "Y73": [10.21, 3.65, 1.7], "Y74": [6.04, 11.23, 9.72], "Y75": [6.54, 8.94, 1.12], "Y76": [1.57, 5.32, 2.31], "Y77": [12.02, 4.1, 8.07], "Y78": [7.13, 6.16, 3.88], "Y79": [2.92, 10.37, 9.27], "Y80": [4.12, 4.8, 5.22], "Y81": [8.73, 6.05, 7.61], "Y82": [3.48, 10.9, 1.71], "Y83": [4.79, 2.4, 3.14], "Y84": [0.05, 0.7, 8.11], "Y85": [0.46, 7.74, 9.99], "Y86": [3.21, 11.25, 5.59], "Y87": [0.73, 8.62, 3.51], "Y88": [3.0, 2.51, 7.56], "Y89": [2.8, 7.74, 0.74], "Y90": [7.24, 1.73, 0.84], "Y91": [6.44, 10.56, 4.01], "Y92": [8.85, 5.36, 10.76], "Y93": [1.61, 2.08, 2.36], "Y94": [0.57, 1.98, -0.86], "Y95": [9.12, 8.68, 5.16], "Y96": [5.59, 5.66, 12.82], "Y97": [9.82, 7.26, 1.63], "Y98": [5.84, 4.81, 9.26], "Y99": [2.65, 5.15, 10.88], "Y100": [10.55, 5.49, 4.78], "Y101": [6.04, 8.44, 6.84], "Y102": [8.75, 2.23, 9.43], "Y103": [8.59, 11.41, 6.92], "Y104": [5.78, 7.83, 10.08], "C105": [6.85, 6.02, 11.0]}}, "gap_in_hse06_ev": 5.1, "gap_in_r2scan_ev": 4.08, "levels": [{"charges": "+2/+1", "above_valence_edge_in_hse06_ev": 2.63, "below_conduction_edge_in_hse06_ev": 2.47, "above_valence_edge_in_r2scan_ev": 1.67}, {"charges": "+1/0", "above_valence_edge_in_hse06_ev": 3.0, "below_conduction_edge_in_hse06_ev": 2.1, "above_valence_edge_in_r2scan_ev": 2.29}, {"charges": "0/−1", "above_valence_edge_in_hse06_ev": 3.32, "below_conduction_edge_in_hse06_ev": 1.79, "above_valence_edge_in_r2scan_ev": 2.34}, {"charges": "−1/−2", "above_valence_edge_in_hse06_ev": 3.56, "below_conduction_edge_in_hse06_ev": 1.55, "above_valence_edge_in_r2scan_ev": 2.82}], "vertical_levels": [{"from_charge": "+1", "to_charge": "+2", "above_valence_edge_in_hse06_ev": 1.54, "below_conduction_edge_in_hse06_ev": 3.57}, {"from_charge": "+1", "to_charge": "0", "above_valence_edge_in_hse06_ev": 4.4, "below_conduction_edge_in_hse06_ev": 0.7}, {"from_charge": "0", "to_charge": "+1", "above_valence_edge_in_hse06_ev": 1.58, "below_conduction_edge_in_hse06_ev": 3.52}, {"from_charge": "−1", "to_charge": "0", "above_valence_edge_in_hse06_ev": 1.98, "below_conduction_edge_in_hse06_ev": 3.12}, {"from_charge": "−1", "to_charge": "−2", "above_valence_edge_in_hse06_ev": 4.42, "below_conduction_edge_in_hse06_ev": 0.69}, {"from_charge": "−2", "to_charge": "−1", "above_valence_edge_in_hse06_ev": 2.66, "below_conduction_edge_in_hse06_ev": 2.44}], "u_by_charge_in_hse06_ev": {"+1": 0.37, "0": 0.31, "−1": 0.24}, "states_in_hse06": [{"charge": "+2", "unpaired_electrons": 0, "carriers": "on or beside the defect", "lowest_of_the_charges_tried_at_fermi_levels": "below 2.63 eV", "formation_energy_in_r2scan_ev": 5.16, "correction_included_in_hse06_ev": 0.34, "bonds_of_the_added_C": "O at 1.47, O at 1.50, Y at 2.45, Y at 2.46 Å", "new_bonds_between_anions": ["O11–C105 at 1.50 Å", "O12–C105 at 1.47 Å"], "other_minima": [{"uncorrected_energy_over_this_in_hse06_ev": 0.13, "unpaired_electrons": 0}], "unpaired_electrons_tried_in_either_method": [0, 2], "starts": {"HSE06": 2, "r²SCAN": 18}, "largest_force_ev_per_angstrom": 0.015, "relaxed_positions_of_atoms_that_moved_over_0.15_angstrom": {"O1": [-0.29, 1.05, 12.22], "O2": [6.42, 3.28, 2.25], "O3": [4.32, 0.97, 9.01], "O5": [8.75, 2.98, -0.26], "O7": [3.17, 3.71, 3.07], "O11": [7.64, 7.31, 1.78], "O12": [5.67, 7.02, 0.54], "O13": [7.92, 4.36, 8.94], "O16": [3.43, 6.04, 12.64], "O18": [5.2, 4.23, 11.11], "O21": [5.1, 1.15, 1.16], "O23": [4.74, -1.48, 11.29], "O40": [6.68, 6.86, 8.51], "O42": [1.05, 6.53, 0.09], "O52": [2.59, 3.31, 9.72], "O62": [1.67, 8.82, -0.99], "Y71": [4.42, 2.21, 10.91], "Y75": [6.4, 9.17, 1.01], "Y83": [4.76, 2.19, 3.21], "Y88": [3.01, 2.34, 7.64], "Y92": [8.59, 5.51, 10.94], "Y96": [5.36, 5.35, 13.17], "Y98": [5.71, 4.9, 9.08], "Y99": [2.5, 5.29, 10.85], "Y104": [5.64, 8.0, 10.16], "C105": [7.19, 6.83, 12.48]}}, {"charge": "+1", "unpaired_electrons": 1, "carriers": "on or beside the defect", "lowest_of_the_charges_tried_at_fermi_levels": "above 2.63 eV and below 3.00 eV", "formation_energy_in_r2scan_ev": 6.83, "correction_included_in_hse06_ev": 0.09, "bonds_of_the_added_C": "O at 1.38, Y at 2.26, Y at 2.52, Y at 2.56, Y at 3.11 Å", "new_bonds_between_anions": ["O11–C105 at 1.38 Å"], "atoms_with_most_spin": [{"atom": "C105", "spin": 0.67}, {"atom": "O11", "spin": 0.14, "from_the_added_atom_angstrom": 1.4, "bonds": "C at 1.38, Y at 2.46, Y at 2.49, Y at 2.54, Y at 2.66 Å"}], "other_minima": [{"uncorrected_energy_over_this_in_hse06_ev": 0.07, "unpaired_electrons": 1}], "unpaired_electrons_tried_in_either_method": [1, 3], "starts": {"HSE06": 2, "r²SCAN": 25}, "largest_force_ev_per_angstrom": 0.024, "relaxed_positions_of_atoms_that_moved_over_0.15_angstrom": {"O3": [4.34, 1.02, 8.84], "O11": [7.28, 6.99, 1.71], "O18": [5.09, 4.19, 11.08], "O23": [4.97, -0.44, 11.24], "O40": [6.75, 6.79, 8.38], "O49": [10.45, 5.75, 12.21], "O52": [2.59, 3.24, 9.74], "Y71": [4.41, 2.09, 10.9], "Y75": [6.21, 9.3, 0.9], "Y92": [8.89, 5.49, 10.86], "Y96": [5.58, 5.73, 12.99], "Y97": [9.76, 7.16, 1.51], "C105": [7.74, 6.88, 12.23]}}, {"charge": "0", "unpaired_electrons": 0, "carriers": "on or beside the defect", "lowest_of_the_charges_tried_at_fermi_levels": "above 3.00 eV and below 3.32 eV", "formation_energy_in_r2scan_ev": 9.11, "bonds_of_the_added_C": "O at 1.54, Y at 2.27, Y at 2.35, Y at 2.37 Å", "new_bonds_between_anions": ["O12–C105 at 1.54 Å"], "other_minima": [{"uncorrected_energy_over_this_in_hse06_ev": 0.35, "unpaired_electrons": 2}], "unpaired_electrons_tried_in_either_method": [0, 2], "starts": {"HSE06": 3, "r²SCAN": 26}, "largest_force_ev_per_angstrom": 0.032, "relaxed_positions_of_atoms_that_moved_over_0.15_angstrom": {"O2": [6.46, 3.38, 2.19], "O5": [8.73, 2.98, -0.25], "O7": [3.15, 3.72, 3.08], "O10": [8.55, 10.54, 4.72], "O11": [8.29, 7.57, 2.57], "O12": [5.33, 7.19, 0.41], "O13": [7.95, 4.44, 8.97], "O16": [3.29, 5.94, 12.62], "O22": [7.14, 9.6, 10.73], "O23": [4.52, -0.31, 10.81], "O25": [6.39, 1.18, 4.43], "O27": [11.27, -3.23, 5.14], "O30": [10.59, 9.14, 2.8], "O34": [9.61, 7.0, 9.5], "O42": [0.82, 6.82, 0.52], "O43": [11.42, 6.42, 3.28], "O44": [8.01, 9.3, 7.58], "O47": [10.53, 8.94, 11.53], "O50": [1.85, 9.54, 1.73], "O51": [8.99, 4.59, 3.41], "O55": [5.06, 9.32, 2.47], "O58": [10.49, 4.97, 7.01], "O60": [6.74, 8.22, 4.69], "Y64": [12.17, 10.3, 12.15], "Y65": [0.53, 9.56, 6.74], "Y70": [7.95, 2.78, 4.01], "Y72": [4.27, 7.99, 4.13], "Y75": [6.9, 8.67, 1.15], "Y78": [7.24, 6.02, 3.84], "Y82": [3.63, 10.86, 1.65], "Y83": [4.81, 2.26, 3.23], "Y85": [0.38, 7.91, 9.91], "Y87": [0.87, 8.6, 3.56], "Y92": [8.52, 5.58, 10.98], "Y95": [9.14, 8.45, 4.57], "Y96": [5.31, 5.33, 13.02], "Y97": [10.29, 7.21, 1.52], "Y98": [5.75, 4.9, 9.17], "Y100": [10.5, 5.29, 4.84], "Y104": [5.73, 7.96, 10.01], "C105": [6.73, 6.73, 11.77]}}, {"charge": "−1", "unpaired_electrons": 1, "carriers": "on or beside the defect", "lowest_of_the_charges_tried_at_fermi_levels": "above 3.32 eV and below 3.56 eV", "formation_energy_in_r2scan_ev": 11.45, "correction_included_in_hse06_ev": 0.11, "bonds_of_the_added_C": "Y at 2.22, Y at 2.33, Y at 2.35, Y at 2.39 Å", "atoms_with_most_spin": [{"atom": "C105", "spin": 0.76}], "unpaired_electrons_tried_in_either_method": [1], "starts": {"HSE06": 1, "r²SCAN": 17}, "largest_force_ev_per_angstrom": 0.027, "relaxed_positions_of_atoms_that_moved_over_0.15_angstrom": {"O11": [7.72, 7.36, 2.09], "Y92": [9.07, 5.29, 10.71], "C105": [7.02, 6.1, 11.03]}}, {"charge": "−2", "unpaired_electrons": 0, "lowest_of_the_charges_tried_at_fermi_levels": "above 3.56 eV", "formation_energy_in_r2scan_ev": 14.27, "correction_included_in_hse06_ev": 0.43, "bonds_of_the_added_C": "Y at 2.16, Y at 2.25, Y at 2.25, Y at 2.31 Å", "unpaired_electrons_tried_in_either_method": [0], "starts": {"HSE06": 1, "r²SCAN": 7}, "largest_force_ev_per_angstrom": 0.031, "relaxed_positions_of_atoms_that_moved_over_0.15_angstrom": {"O11": [7.77, 7.42, 2.19], "O12": [4.92, 7.7, 0.4], "O40": [6.61, 6.75, 8.08], "Y96": [5.61, 5.53, 12.75]}}]}